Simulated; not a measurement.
{"formula": "C12H15NOS", "space_group": "P-1", "property": "spin–orbit splittings at the band edges", "method": {"name": "r²SCAN with spin–orbit coupling", "program": "dft", "known_error": "In our tests on 11 semiconductors with no atom heavier than tellurium, r²SCAN's split-off energies were typically 5% under the measured ones (in Carrier and Wei, arXiv:cond-mat/0403409), while its gaps are usually too narrow, and its spin splittings have had only one test against measurement (Sakano et al., arXiv:1205.3005)."}, "notes": ["The bands, and so the gap, were made self-consistent with spin–orbit coupling, with no atom moved.", "The crystal has an inversion, which with time reversal keeps every level twofold, so no band's spins are split.", "Coordinates of k are in the reciprocal axes of the conventional cell.", "The remaining notes are on the crystal's structure and ground state.", "In a crystal of molecules, the gap in r²SCAN+rVV10 was typically 35 to 45% narrower than by G₀W₀ in our tests."], "structure": {"cell": {"a": 7.769, "b": 7.655, "c": 10.144, "alpha": 111.36, "beta": 107.07, "gamma": 92.82}, "sites": [["C", "2i", 0.0096, 0.2702, 0.0354], ["C", "2i", 0.12, 0.155, 0.9634], ["C", "2i", 0.1532, 0.6913, 0.0408], ["C", "2i", 0.2358, 0.6912, 0.6283], ["C", "2i", 0.261, 0.5714, 0.9547], ["C", "2i", 0.2938, 0.1283, 0.064], ["C", "2i", 0.2864, 0.1811, 0.6212], ["C", "2i", 0.2842, 0.2113, 0.4937], ["C", "2i", 0.3847, 0.7252, 0.419], ["C", "2i", 0.3824, 0.7582, 0.2905], ["C", "2i", 0.4474, 0.2596, 0.4747], ["C", "2i", 0.4526, 0.1968, 0.7283], ["H", "2i", 0.0551, 0.3327, 0.157], ["H", "2i", 0.1073, 0.6647, 0.6466], ["H", "2i", 0.1218, 0.8329, 0.2372], ["H", "2i", 0.1554, 0.1954, 0.4076], ["H", "2i", 0.1606, 0.1412, 0.637], ["H", "2i", 0.1686, 0.4671, 0.8476], ["H", "2i", 0.2667, 0.0842, 0.148], ["H", "2i", 0.3054, 0.8357, 0.7047], ["H", "2i", 0.3176, 0.5849, 0.6461], ["H", "2i", 0.3447, 0.4981, 0.0166], ["H", "2i", 0.3558, 0.0219, -0.0031], ["H", "2i", 0.3525, 0.6589, 0.9299], ["H", "2i", 0.39, 0.2637, 0.1248], ["H", "2i", 0.4439, 0.2864, 0.3766], ["H", "2i", 0.4542, 0.1664, 0.8249], ["O", "2i", 0.0828, 0.0798, 0.8239], ["N", "2i", 0.2129, 0.7601, 0.192], ["S", "2i", 0.1728, 0.6683, 0.4368]], "relaxed_in": "r²SCAN+rVV10", "starting_structure": "a measured one from the Crystallography Open Database"}, "values": {"r²SCAN_gap_without_the_coupling_eV": 2.56, "r²SCAN_gap_with_the_coupling_eV": 2.56, "valence_top_at": "near k = (−0.12, 0.25, 0.42)", "conduction_bottom_at": "Γ", "valence_spin_splitting_meV": 0, "valence_spin_splitting_coefficient_α_eV_Å": 0, "conduction_spin_splitting_meV": 0, "conduction_spin_splitting_coefficient_α_eV_Å": 0}, "ground_state": {"method": "r²SCAN+rVV10", "program": "dft", "energy_above_hull_meV_per_atom": 148, "magnetic_order": "none"}, "notes_on_the_results": {"notes": ["Without the coupling, neither edge is a threefold level that lies clear of the other bands, so no split-off energy is given.", "The remaining notes are on the crystal's structure and ground state.", "Its volume ends 5% smaller than in the measured structure from which it began. The calculation leaves out thermal and zero-point expansion."]}, "run_times": {"this_property": ["r²SCAN single point, 2 runs (60 atoms): 6 s (3×3×3 k-mesh) and 30 s (84 k-points) on 16 vCPUs.", "r²SCAN single point with band energies, 3 runs (60 atoms, 3×3×3 k-mesh): from 8 s (bands at 15 k-points) to 20 s (bands at 46 k-points) on 16 vCPUs, summing to 48 s.", "r²SCAN+SOC single point with band energies (60 atoms, 3×3×3 k-mesh, with a search for the band edges over many further k-points): 22 s on 16 vCPUs (AMD EPYC).", "Together these used 28 vCPU-minutes."]}}